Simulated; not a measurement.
{"film": "amorphous In–Ga–Zn oxide (In:Ga:Zn = 2:1:2)", "defect": "an oxygen vacancy", "method": "Plane-wave PAW DFT in VASP 6.6.1, with the potentials In_d, Ga_d_GW, Zn, O and H, at 450 eV, in a periodic amorphous cell of about 72 metal atoms, made self-consistent at the one k-point (¼, ¼, ¼). Each run begins with a rough one in PBEsol, which in a charged cell gives a BRMIX warning, as it starts from neutral atoms. Every run is a single point at a structure that r²SCAN relaxed in our DFT code, in a cell that a learned potential had quenched. A defect's structure is a minimum from a search about one site. It needn't be the lowest there, nor its charge the stable one. The cell has one defect for about 100 O, and a uniform background cancels any charge. Its O are matched to the perfect film's by the least movement, which also names any vacant site, and a distance from the defect is from the nearest of that site and its H. r²SCAN and LAK are meta-GGAs, and HSE06 is a screened hybrid. A hyperfine coupling, as ESR or ENDOR sees it, is between the cell's one unpaired electron and a nucleus, with the atoms at rest, scalar relativity and no spin–orbit coupling. It has an isotropic (Fermi contact) part and a dipolar one, and its principal values include both. The core's polarisation is included for O, and left out for the metals. The nuclear g-factors are 5.586 for ¹H, −0.758 for ¹⁷O, 1.231 for ¹¹⁵In, 1.344 for ⁶⁹Ga and 0.350 for ⁶⁷Zn, from PySCF's table. An atom's spin is that within its own sphere, so the atoms' spins add up to less than one, and H's small sphere holds only about 37% of a neutral H atom's. The spread is the share of the atoms over which the spin lies, by the participation ratio of their spins' sizes. The pattern's standard deviation is that in field of all the ESR lines together, resolved splittings included, from the couplings of all the cell's In, Ga and H, taken as those isotopes, over all directions, at a g of 2 and in a much greater field. It isn't one line's width, and where one nucleus gives most of it, ESR may see separate lines. In, Ga and Zn count as bonded to O within 2.65, 2.35 and 2.5 Å, and to H within 2.45, 2.2 and 2.25, and H to O within 1.3.", "film's_making": "The film is modelled by 7 cubic, periodic and stoichiometric cells of 161 atoms, with no surface and no hydrogen of their own. A learned potential cooled each from a melt, at 10 K/ps from 1,900 to 700 K, at no pressure. 1 more of this film's cells was dropped for beginning to crystallise. r²SCAN relaxed the cells to zero pressure, though a cube keeps a shear stress of about 1 GPa, and aged them: it put a vacancy (neutral, and +2) or a proton at each O, or a hydride beside each metal atom, relaxed, undid that and relaxed again, and kept any form that was over 0.04 eV lower with no O–O or metal–metal bond. A wider search can still find lower ones. A sputtered or ALD film isn't made so, and its structure may differ.", "known_errors": "Such a form is almost never the stable one, and many sites have none. Of about 2,100, 99% lay over the mean of the two neighbouring charges in HSE06, and a neutral H atom by 1.7 to 3.2 eV. In eight small radicals in r²SCAN, each element's largest principal values were on average within 3% of those of PySCF with all electrons. In another, whose spin lies in a p orbital of O, r²SCAN's isotropic part there was 50% too large, and HSE06's 4%. At a Zn with spin in its d shell, the core's term that is left out can exceed the isotropic coupling. In six defects' cells in r²SCAN, four k-points moved the largest isotropic coupling by at most 3%, though in three the gap closed, so a larger cell, which wasn't tried, might not hold the electron so. LAK's and HSE06's values are at r²SCAN's structure, and would differ at their own. No second code has repeated a film.", "lab_check": "Against the largest principal values at ten nuclei, of interstitial Zn in ZnSe, H in CaF₂, muonium in MgO and the radicals ZnH, GaO and InO, HSE06's median miss was 5%, with eight within 30%, which passes our bars of 15% and three quarters. r²SCAN's was 5%, and LAK's 6%. But the only Ga and In among them, in GaO and InO, were 46 and 68% too small in HSE06, 30 and 44% in r²SCAN, and 10 and 12% in LAK. We found no measured coupling of a vacancy, or in a film.", "series": "Hyperfine couplings: oxygen vacancies in amorphous In–Ga–Zn oxide (In:Ga:Zn = 2:1:2)", "cell": {"name": "cell 5, site 114", "atoms_with_no_defect": "In28 Ga14 Zn28 O91", "side_Å": 12.76, "film's_density_g/cm³": 6.03}, "charge": "+1", "metals_about_the_vacant_site_in_the_perfect_film": "Ga2Zn", "atoms_within_4_Å_of_the_defect_or_described_below,_by_their_numbers_in_this_cell,_xyz_in_Å": "the vacant site: 0.00 0.00 0.00; Ga 33: -0.44 0.91 1.22; Zn 46: -1.60 -1.20 -0.79; O 124: 0.12 2.48 0.35; Ga 28: 1.58 2.03 -0.88; O 146: 0.73 0.57 2.63; O 83: -0.98 -0.36 -2.60; Zn 50: 0.87 -2.73 -0.03; O 122: 1.92 -1.72 1.29; O 86: 1.37 -1.90 -1.74; O 111: 2.77 1.28 0.52; O 108: -2.61 1.45 -0.83; O 153: -2.01 1.32 2.15; O 88: -2.70 -1.72 0.87; O 90: 2.31 1.00 -2.22; O 101: -0.96 -3.15 -0.66; Ga 37: 3.11 -0.36 1.21; In 26: 1.11 -0.42 -3.18; In 17: 0.52 -1.54 2.98; O 71: 0.14 2.59 -2.32; In 5: -1.77 1.66 -2.85; Zn 66: -3.04 -0.46 2.23; O 100: -0.01 -3.28 2.04; Ga 30: 1.19 1.88 3.84; In 22: -4.45 -2.54 -0.16", "electrons": "one more than O²⁻, OH⁻, H⁻ and H₂ need", "spin's_spread": {"r²SCAN": 0.037, "LAK": 0.037, "HSE06": 0.032}, "atom_with_the_most_spin_in_its_sphere": {"r²SCAN": "Ga 33", "LAK": "Ga 33", "HSE06": "Ga 33"}, "nuclei,_which_are_any_H_and_the_atoms_with_the_most_spin_or_contact_density": [{"nucleus": "⁶⁹Ga of atom 33", "neighbours": "O at 1.86, 1.87 and 1.87 Å; nearest metal In at 3.04 Å", "from_the_defect_Å": 1.59, "in_the_perfect_film": "O at 1.82, 1.84, 1.86 and 1.88 Å; nearest metal In at 2.91 Å", "moved_from_there_Å": 0.38, "spin_in_s,_p_and_d": {"r²SCAN": "0.120 0.117 0.004", "LAK": "0.125 0.117 0.002", "HSE06": "0.125 0.120 0.006"}, "isotropic_coupling_MHz": {"r²SCAN": 2319, "LAK": 2453, "HSE06": 2395}, "principal_values_MHz": {"r²SCAN": [2246, 2247, 2466], "LAK": [2374, 2375, 2611], "HSE06": [2318, 2319, 2548]}}, {"nucleus": "¹⁷O of atom 153", "neighbours_(and_how_many_O_each_metal_has)": "Ga at 1.87 Å (3 O), Zn at 2.06 Å (4 O), In at 2.17 Å (5 O), Zn at 2.24 Å (4 O)", "from_the_defect_Å": 3.23, "in_the_perfect_film": "Ga at 1.88 Å (4 O), Zn at 1.99 Å (4 O), Zn at 2.12 Å (4 O), In at 2.23 Å (6 O)", "moved_from_there_Å": 0.02, "spin_in_s,_p_and_d": {"r²SCAN": "0.003 0.048 0.000", "LAK": "0.003 0.050 0.000", "HSE06": "0.004 0.048 0.000"}, "isotropic_coupling_MHz": {"r²SCAN": -27.5, "LAK": -29.8, "HSE06": -28.6}, "principal_values_MHz": {"r²SCAN": [-17.6, -17.7, -47.2], "LAK": [-20.1, -20.2, -49.2], "HSE06": [-18.2, -18.5, -48.9]}}, {"nucleus": "¹⁷O of atom 124", "neighbours_(and_how_many_O_each_metal_has)": "Ga at 1.87 Å (3 O), Ga at 1.97 Å (5 O), Zn at 2.06 Å (4 O), Zn at 2.35 Å (4 O)", "from_the_defect_Å": 2.5, "in_the_perfect_film": "Ga at 1.84 Å (4 O), Zn at 2.02 Å (4 O), Zn at 2.02 Å (4 O), In at 2.33 Å (6 O)", "moved_from_there_Å": 0.77, "spin_in_s,_p_and_d": {"r²SCAN": "0.005 0.044 0.000", "LAK": "0.005 0.049 0.000", "HSE06": "0.006 0.043 0.000"}, "isotropic_coupling_MHz": {"r²SCAN": -45.7, "LAK": -46.6, "HSE06": -47.3}, "principal_values_MHz": {"r²SCAN": [-36.5, -36.8, -63.7], "LAK": [-37.2, -37.8, -64.9], "HSE06": [-38.1, -38.4, -65.4]}}, {"nucleus": "⁶⁷Zn of atom 46", "neighbours": "O at 2.03, 2.05, 2.06 and 2.09 Å; nearest metal In at 2.97 Å", "from_the_defect_Å": 2.15, "in_the_perfect_film": "O at 2.01, 2.08, 2.11, 2.11 and 2.16 Å; nearest metal In at 3.02 Å", "moved_from_there_Å": 0.13, "spin_in_s,_p_and_d": {"r²SCAN": "0.009 0.012 0.013", "LAK": "0.007 0.012 0.015", "HSE06": "0.011 0.014 0.011"}, "isotropic_coupling_MHz": {"r²SCAN": 38.4, "LAK": 30.8, "HSE06": 43.7}, "principal_values_MHz": {"r²SCAN": [33.1, 36.4, 45.7], "LAK": [25.1, 28.5, 38.7], "HSE06": [38.7, 41.3, 51.1]}}, {"nucleus": "⁶⁹Ga of atom 30", "neighbours": "O at 1.81, 1.85, 1.90 and 1.93 Å; nearest metal Zn at 3.09 Å", "from_the_defect_Å": 4.44, "in_the_perfect_film": "O at 1.81, 1.84, 1.89 and 1.92 Å; nearest metal Zn at 3.01 Å", "moved_from_there_Å": 0.16, "spin_in_s,_p_and_d": {"r²SCAN": "0.005 0.004 0.002", "LAK": "0.004 0.004 0.002", "HSE06": "0.004 0.004 0.001"}, "isotropic_coupling_MHz": {"r²SCAN": 88.3, "LAK": 82.7, "HSE06": 81.0}, "principal_values_MHz": {"r²SCAN": [84.7, 85.6, 94.6], "LAK": [78.8, 79.6, 89.5], "HSE06": [77.4, 78.1, 87.5]}}, {"nucleus": "¹¹⁵In of atom 22", "neighbours": "O at 2.09, 2.17, 2.18, 2.19, 2.23 and 2.25 Å; nearest metal Zn at 3.02 Å", "from_the_defect_Å": 5.12, "in_the_perfect_film": "O at 2.10, 2.15, 2.17, 2.20, 2.23 and 2.24 Å; nearest metal Zn at 3.04 Å", "moved_from_there_Å": 0.06, "spin_in_s,_p_and_d": {"r²SCAN": "0.001 0.001 0.000", "LAK": "0.001 0.001 0.000", "HSE06": "0.001 0.001 0.000"}, "isotropic_coupling_MHz": {"r²SCAN": 35.0, "LAK": 29.2, "HSE06": 32.8}, "principal_values_MHz": {"r²SCAN": [33.8, 34.0, 37.4], "LAK": [27.9, 28.1, 31.7], "HSE06": [31.6, 31.7, 35.1]}}], "ESR_pattern's_standard_deviation_mT": {"whole": {"r²SCAN": 93.0, "LAK": 98.2, "HSE06": 95.9}, "without_the_nucleus_that_adds_most": {"r²SCAN": 7.1, "LAK": 5.6, "HSE06": 6.1}}, "run_times": ["r²SCAN single point with spin, and hyperfine couplings, in VASP (160 atoms): 1,233 s on 16 vCPUs (Intel Xeon).", "LAK single point with spin, and hyperfine couplings, in VASP (160 atoms): 1,806 s on 16 vCPUs (Intel Xeon).", "HSE06 single point with spin, and hyperfine couplings, in VASP (160 atoms): 4,191 s on 32 vCPUs (AMD EPYC)."]}